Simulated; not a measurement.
{"formula": "Y2Pt9Zn", "space_group": "P4/mmm", "property": "relaxed structure and formation energy", "method": {"name": "r²SCAN", "program": "our DFT code", "known_error": "On alloys and other crystals with few anions or none in our tests, it missed measured formation enthalpies by 0.05 eV per atom and volumes by 1.5% on average. Its competing phases and elements may have used any of our builds. Put on one zero, their energies agreed within 0.13 meV per atom in nine of ten, but about one magnetic run in fifty ended in another state."}, "notes": ["A learned potential took the relaxation's first steps, and DFT finished it. No distortion of lower symmetry was looked for, except any that an order of spins or orbitals brings, so the crystal may be unstable against one.", "The values with spin–orbit coupling rest on a further run, with no atom moved. All the others leave it out. In our tests on six compounds, our DFT code and VASP differed by 0.01 eV per atom on average in the coupling's effect on the formation energy.", "The hull is built from a list of measured and predicted phases of these elements, in the same method. Most of those were relaxed by a learned potential and then loosely by DFT, which in a few left the potential's cell as it was.", "In our tests the cohesive energies of 22 transition metals missed by 0.4 eV per atom on average, and a compound carries its elements' errors in proportion.", "The states at the Fermi level are averaged over about 0.1 eV.", "A label such as Pt1 counts that element's sites, in the structure's order.", "The formation energy is relative to hcp Y (ferromagnetic in r²SCAN, unlike the real metal; the moments lower that metal by about 40 meV per Y atom), fcc Pt and hcp Zn.", "Our list of phases has no other structure of this formula, so none was compared."], "values": {"formation_energy_eV_per_atom": -0.819, "energy_above_hull_meV_per_atom": 9, "cohesive_energy_eV_per_atom": 5.89, "band_gap_eV": 0.0, "states_at_fermi_level_per_eV_per_atom": 0.72, "unenhanced_sommerfeld_coefficient_mJ_per_K2_per_mol_of_atoms": 1.71, "density_g_per_cm3": 16.87, "volume_Å3_per_atom": 16.4, "magnetic_order": "none", "formation_energy_with_spin_orbit_eV_per_atom": -0.78, "band_gap_with_spin_orbit_eV": 0.0, "states_at_fermi_level_with_spin_orbit_per_eV_per_atom": 0.71, "dimensions_of_bonding": 3, "is_polar": false, "nearest_neighbours_Å": {"Pt–Pt": 2.73, "Pt–Zn": 2.73, "Y–Pt": 2.87}, "neighbours": {"Y": "12 Pt (4 at 2.87, 4 at 2.90 and 4 at 2.91 Å) [cuboctahedron]", "Pt1": "8 Pt at 2.73 Å and 4 Zn at 2.87 Å [cuboctahedron]", "Pt2": "8 Pt (4 at 2.87 and 4 at 2.90 Å) and 4 Y at 2.90 Å [cuboctahedron]", "Pt3": "4 Y at 2.87 Å and 8 Pt (4 at 2.90 and 4 at 2.91 Å) [cuboctahedron]", "Pt4": "8 Pt (2 at 2.73, 4 at 2.87 and 2 at 2.91 Å), 2 Zn at 2.73 Å and 2 Y at 2.91 Å [cuboctahedron]", "Zn": "12 Pt (8 at 2.73 and 4 at 2.87 Å) [cuboctahedron]"}, "shortest_distances_of_other_pairs_Å": {"Y–Zn": 3.91}, "lowest_mixture_of_other_formulas": [{"formula": "YPt5", "space_group": "P6/mmm", "share_of_atoms": 0.5, "formation_energy_eV_per_atom": -0.741, "structure_is_by_analogy": true}, {"formula": "YPt3", "space_group": "Pm-3m", "share_of_atoms": 0.333, "formation_energy_eV_per_atom": -1.057, "structure_is_from": "the Materials Project"}, {"formula": "PtZn", "space_group": "P4/mmm", "share_of_atoms": 0.167, "formation_energy_eV_per_atom": -0.632, "structure_is_from": "the Materials Project"}], "energy_above_that_mixture_meV_per_atom": 9}, "structure": {"cell": {"a": 4.054, "c": 11.972}, "sites": [["Y", "2g", 0, 0, 0.3268], ["Pt", "1c", 0.5, 0.5, 0], ["Pt", "2e", 0, 0.5, 0.5], ["Pt", "2h", 0.5, 0.5, 0.3268], ["Pt", "4i", 0, 0.5, 0.1527], ["Zn", "1a", 0, 0, 0]], "relaxed_in": "r²SCAN", "before_relaxation": {"source": "a calculated one from the Alexandria database", "space_group": "P4/mmm", "cell": {"a": 4.088, "c": 12.064}, "sites": [["Y", "2g", 0, 0, 0.3268], ["Pt", "1c", 0.5, 0.5, 0], ["Pt", "2e", 0, 0.5, 0.5], ["Pt", "2h", 0.5, 0.5, 0.327], ["Pt", "4i", 0, 0.5, 0.1531], ["Zn", "1a", 0, 0, 0]]}}, "notes_on_the_results": {"notes": ["No lower state came from starting with parallel or opposed spins."]}, "run_times": {"relaxation_and_ground_state": ["The learned potential PET-MAD, first guess at the structure, which DFT may not use (12 atoms): 12 s on 4 vCPUs (AMD EPYC).", "Our DFT code, r²SCAN single point, 10 runs (12 atoms): from 7 s (144 k-points, light settings) to 29 s (144 k-points, spin-polarised, light settings) on 4 vCPUs (AMD EPYC), summing to 3.1 min.", "Our DFT code, r²SCAN single point (24 atoms, 72 k-points, spin-polarised, light settings): 8 s on 16 vCPUs (AMD EPYC).", "Our DFT code, r²SCAN relaxation (12 atoms, 196 k-points, 5 steps): 10 s on 16 vCPUs (AMD EPYC).", "Our DFT code, r²SCAN single point with band energies (12 atoms, 256 k-points, bands at 115 k-points): 13 s on 16 vCPUs (AMD EPYC).", "Our DFT code, r²SCAN single point with density of states (12 atoms, 147 k-points, 1,176-point k-mesh for the density of states): 8 s on 16 vCPUs (AMD EPYC).", "Our DFT code, r²SCAN+SOC single point with density of states (12 atoms, 147 k-points, 1,176-point k-mesh for the density of states): 35 s on 16 vCPUs (AMD EPYC).", "Together these used 33 vCPU-minutes."]}}